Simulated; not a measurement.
{"material": "amorphous Zn₇₆Sn₁₈Ga₆ oxide", "family": "amorphous oxide semiconductors", "design": {"base": "Zn", "second": "Ga", "second_percent": 6, "third": "Sn", "third_percent": 18, "fourth": null, "fourth_percent": 0}, "nominal_atomic_percent": {"Ga": 2.71, "O": 54.75, "Sn": 8.14, "Zn": 34.39}, "method": "One cell of this glass, which learned potentials quenched from the melt and DFT then relaxed. One cell's values scatter about the glass's. Springs kept the hot anions from pairing. So fast a quench leaves more disorder than a real glass has, and the composition may really crystallise or unmix. VASP then calculated the cells in r²SCAN+rVV10 at one k-point, without spin. A cell counts as relaxed if no force is over 0.15 eV/Å. A learned potential proposes how the ions follow a strain or a field, and directions in which it slides are pinned. That can leave one cell's modulus a fifth too high. The moduli are Voigt's averages, an upper bound. Neighbours are counted within 1.32 times the cation's usual distance to its three nearest anions, and their means are over the cations. The mean bond length averages each kind of bond's median. The formation energy is from the elements' crystals and molecules, whose runs had their own cutoff and k-meshes, with no correction. The electrons' responses are plain r²SCAN's. The spectrum is of independent electrons on a finer mesh, with the empty bands raised by HSE06's shift. Tauc's line is fitted where α is 30,000 to 200,000 per cm, and no gap is given where it ends well below the cells' lowest transitions. The index is at 633 nm, from ε∞ in a finite field, with that spectrum's dispersion.", "check_against_measurements": {"summary": "Against measurements on dense films and bulk glasses of oxides and oxynitrides, this method's mean error, and its root-mean-square error in a change, were: density 1% low and 5% (45 cases); Young's modulus 18% low and 21% (29 cases); index 1% high and 3% (34 cases); dielectric constant κ 3% low and 37% (76 cases); Tauc gap 13% low and 23% (31 cases, and 1 with no value). Over amorphous materials of all sorts, they were 1% high and 2% for 50 bond lengths, and 1% high and 13% for 53 coordination numbers. No formation energy or thermal conductivity was compared.", "properties": {"density": {"bar": "met", "least_change_taken_as_resolved": "12%"}, "Young's modulus": {"bar": "missed, with an error in a change of 21% (23% among films), against a bar of 11% and 64% for predicting no change", "least_change_taken_as_resolved": "26%"}, "refractive index": {"bar": "missed, with an error in a change of 4.1% among films, against a bar of 3.5% and 19% for predicting no change", "least_change_taken_as_resolved": "7%"}, "dielectric constant κ": {"bar": "missed, with an error in a change of 37% (45% among films), against a bar of 15% and 90% for predicting no change", "least_change_taken_as_resolved": "57%"}, "mean bond length": {"bar": "missed, with an error in a change of 2.7% among films, against a bar of 2% and 22% for predicting no change", "least_change_taken_as_resolved": "4%"}, "mean coordination number": {"bar": "missed, with an error in a change of 13% (15% among films), against a bar of 10% and 69% for predicting no change", "least_change_taken_as_resolved": "17%"}}}, "atoms_in_the_cell": {"Ga": 2, "O": 56, "Sn": 9, "Zn": 35}, "density_g_per_cm3": 5.997, "youngs_modulus_gpa": 112.864, "mean_coordination": 4.565, "mean_bond_length_angstrom": 2.005, "formation_energy_ev_per_atom": -1.653, "bulk_modulus_gpa": 119.326, "shear_modulus_gpa": 42.039, "failures": [], "structure_from_the_learned_potential": {"cubic_cell_side_angstrom": 10.727, "positions_angstrom": {"Ga": [[4.198, 5.018, 7.945], [1.387, 9.805, 0.233]], "O": [[0.897, 8.021, 6.828], [4.114, 0.772, 8.926], [9.655, 2.082, 8.208], [1.845, 9.095, 9.247], [2.335, 8.091, 0.998], [4.939, 5.514, 9.615], [6.027, 2.767, 8.416], [5.773, 6.909, 4.549], [7.054, 9.719, 5.339], [5.103, 7.319, 1.571], [7.227, 9.388, 2.206], [2.341, 0.993, 4.564], [2.763, 3.032, 0.184], [7.566, 4.674, 4.77], [9.693, 10.246, 8.99], [2.923, 6.153, 7.251], [4.953, 1.439, 5.612], [3.137, 5.26, 1.548], [10.047, 8.732, 3.572], [8.736, 3.797, 2.477], [5.441, 4.472, 2.906], [10.398, 3.577, 10.467], [3.908, 2.123, 2.685], [1.104, 0.817, 10.16], [5.713, 2.794, 0.364], [10.395, 8.952, 0.775], [2.541, 7.734, 4.221], [6.834, 1.458, 3.115], [10.227, 7.046, 9.353], [1.99, 5.88, 10.044], [0.076, 5.764, 4.472], [7.871, 1.301, 10.48], [8.02, 2.014, 6.081], [6.75, 10.634, 8.216], [0.434, 3.094, 5.686], [4.609, 8.322, 9.89], [6.423, 7.353, 7.524], [7.875, 5.26, 10.133], [7.475, 8.1, 10.377], [0.075, 5.71, 1.502], [9.782, 0.956, 1.351], [9.957, 10.386, 6.307], [1.639, 0.547, 7.19], [3.165, 3.388, 7.916], [1.113, 3.18, 2.462], [10.271, 0.974, 3.891], [4.503, 9.859, 3.495], [4.067, 9.241, 6.718], [1.825, 10.406, 1.971], [5.408, 4.813, 6.501], [8.155, 6.481, 2.316], [5.436, 0.036, 0.603], [8.174, 4.852, 7.372], [0.204, 5.09, 7.512], [2.941, 4.269, 4.916], [8.713, 7.257, 5.67]], "Sn": [[7.089, 6.148, 6.083], [5.981, 8.861, 0.632], [0.526, 9.745, 7.83], [4.292, 3.62, 1.435], [0.575, 1.103, 5.559], [6.031, 1.131, 9.68], [9.917, 1.554, 10.1], [3.643, 6.754, 0.159], [1.309, 4.341, 0.689]], "Zn": [[2.882, 7.758, 6.123], [1.806, 4.212, 6.753], [3.699, 2.54, 4.629], [9.47, 5.228, 8.943], [8.943, 9.122, 5.177], [2.054, 1.46, 2.556], [2.988, 8.863, 2.718], [5.156, 0.656, 2.477], [9.972, 2.428, 2.676], [4.445, 5.43, 4.678], [9.199, 8.628, 9.845], [6.878, 3.39, 6.737], [6.31, 6.218, 2.689], [10.321, 6.48, 6.301], [0.531, 7.183, 0.374], [7.848, 0.667, 1.64], [1.173, 4.263, 4.062], [6.511, 4.021, 9.834], [2.526, 1.884, 9.357], [4.445, 1.983, 7.363], [7.05, 3.381, 3.367], [10.625, 10.3, 2.556], [6.877, 0.918, 5.017], [6.72, 6.694, 9.28], [0.723, 7.474, 3.882], [9.062, 5.411, 3.726], [6.108, 9.208, 7.068], [1.274, 6.647, 8.379], [8.855, 8.231, 2.069], [3.766, 10.514, 5.281], [3.696, 9.576, 8.649], [8.942, 5.066, 1.012], [9.556, 3.453, 6.822], [8.457, 0.657, 7.532], [6.076, 8.794, 3.934]]}}, "structure_relaxed_by_dft": {"cubic_cell_side_angstrom": 10.674, "positions_angstrom": {"Ga": [[4.179, 4.971, 7.944], [1.392, 9.782, 0.277]], "O": [[0.921, 7.972, 6.754], [4.096, 0.753, 8.857], [9.644, 2.116, 8.239], [1.84, 9.026, 9.234], [2.306, 8.056, 1.035], [4.87, 5.449, 9.665], [6.075, 2.684, 8.361], [5.657, 6.876, 4.46], [7.085, 9.656, 5.314], [5.042, 7.3, 1.611], [7.21, 9.335, 2.212], [2.37, 1.072, 4.618], [2.746, 3.086, 0.118], [7.422, 4.571, 4.766], [9.665, 10.245, 8.962], [2.916, 6.135, 7.255], [5.008, 1.498, 5.564], [3.111, 5.256, 1.636], [10.143, 8.57, 3.544], [8.686, 3.782, 2.508], [5.419, 4.485, 2.751], [10.291, 3.628, 10.574], [3.905, 2.165, 2.663], [1.119, 0.846, 10.181], [5.724, 2.749, 0.317], [10.335, 8.939, 0.771], [2.604, 7.374, 4.062], [6.814, 1.432, 3.109], [10.152, 7.141, 9.241], [1.926, 5.865, 10.04], [0.054, 5.656, 4.468], [7.842, 1.223, 10.459], [8.093, 1.977, 6.069], [6.75, 10.527, 8.207], [0.455, 3.073, 5.731], [4.574, 8.258, 9.845], [6.344, 7.314, 7.487], [7.829, 5.27, 10.107], [7.398, 8.054, 10.333], [0.184, 5.834, 1.639], [9.759, 0.929, 1.4], [9.934, 10.281, 6.285], [1.638, 0.538, 7.246], [3.124, 3.349, 7.871], [1.093, 3.146, 2.456], [10.254, 0.954, 3.927], [4.477, 9.805, 3.52], [4.026, 9.175, 6.637], [1.854, 10.353, 2.028], [5.409, 4.711, 6.599], [8.164, 6.438, 2.297], [5.337, 0.027, 0.623], [8.11, 4.852, 7.324], [0.189, 5.121, 7.469], [2.926, 4.349, 4.833], [8.571, 7.12, 5.527]], "Sn": [[6.887, 6.071, 6.025], [5.928, 8.823, 0.659], [0.522, 9.65, 7.815], [4.289, 3.602, 1.331], [0.595, 1.097, 5.605], [5.999, 1.088, 9.643], [9.876, 1.575, 10.12], [3.603, 6.727, 0.188], [1.303, 4.349, 0.761]], "Zn": [[2.839, 7.686, 6.028], [1.831, 4.284, 6.693], [3.806, 2.685, 4.606], [9.314, 5.41, 8.802], [8.973, 8.989, 5.12], [2.068, 1.458, 2.629], [2.992, 8.811, 2.748], [5.112, 0.664, 2.498], [9.892, 2.398, 2.723], [3.933, 5.817, 4.032], [9.073, 8.683, 9.832], [6.871, 3.332, 6.635], [6.332, 6.184, 2.65], [10.267, 6.501, 6.19], [0.501, 7.186, 0.287], [7.833, 0.616, 1.665], [1.114, 4.126, 4.109], [6.575, 3.955, 9.722], [2.479, 1.875, 9.237], [4.46, 2.003, 7.32], [6.948, 3.357, 3.306], [10.609, 10.216, 2.623], [6.949, 0.899, 4.993], [6.591, 6.66, 9.251], [0.757, 7.054, 3.331], [8.938, 5.38, 3.817], [6.097, 9.159, 7.018], [1.281, 6.625, 8.332], [8.853, 8.191, 2.081], [3.789, 10.547, 5.288], [3.676, 9.508, 8.577], [8.933, 5.003, 1.022], [9.544, 3.491, 6.866], [8.455, 0.65, 7.535], [6.066, 8.743, 3.943]]}}, "run_times": ["melt and quench on the learned potential PET-MAD-S 1.6 (with VASP's single points, to correct its pressure), 6 runs (97 to 102 atoms): 1,746 to 4,226 s each on 16 vCPUs (AMD EPYC, Intel Xeon).", "r²SCAN+rVV10 relaxation in VASP, 6 runs (97 to 102 atoms): 731 to 1,684 s each on 16 vCPUs (AMD EPYC, Intel Xeon).", "r²SCAN response to a field in VASP, 4 runs (97 to 102 atoms): 1,563 to 4,820 s each on 16 vCPUs (AMD EPYC, Intel Xeon).", "r²SCAN+rVV10 force constants in VASP, 4 runs (97 to 102 atoms): 1,995 to 2,542 s each on 16 vCPUs (AMD EPYC, Intel Xeon).", "r²SCAN+rVV10 elastic constants in VASP, 6 runs (97 to 102 atoms): 2,395 to 10,507 s each on 16 vCPUs (AMD EPYC, Intel Xeon).", "HSE06 levels in VASP, 4 runs (97 to 102 atoms): 241 to 380 s each on 16 vCPUs (AMD EPYC, Intel Xeon).", "r²SCAN optical spectrum in VASP, 4 runs (97 to 102 atoms): 2,074 to 2,831 s each on 16 vCPUs (AMD EPYC)."]}